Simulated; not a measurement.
{"formula": "CaRuIrP2", "space_group": "I-4m2", "property": "Bader charges", "method": {"name": "r²SCAN, with Bader's analysis of the density", "program": "our DFT code", "known_error": "In our tests on over 100 crystals, our DFT code's and VASP's mean charges of an element differed by 0.01 e in the median, and by about 0.3 e at most, in perchlorates, where our DFT code's match a calculation with all the electrons."}, "notes": ["A Bader charge is not an oxidation state: in a salt it's usually smaller, and in an alloy it also counts how the atoms share the space.", "Our own script averages the atoms' charges, and gives any maximum of the density on a bond between two like atoms of a non-metal or metalloid to those atoms.", "Electrons between the atoms, as in an electride, count as an atom's unless the density has a maximum there.", "The values leave out spin–orbit coupling."], "structure": {"cell": {"a": 4.021, "c": 9.838}, "sites": [["Ca", "2a", 0, 0, 0], ["Ru", "2c", 0, 0.5, 0.25], ["Ir", "2d", 0, 0.5, 0.75], ["P", "4e", 0, 0, 0.3744]], "relaxed_in": "r²SCAN", "starting_structure": "a calculated one from the Alexandria database"}, "values": {"mean_charges_e": {"Ca": 1.4, "Ru": -0.14, "Ir": -0.62, "P": -0.32}, "mean_basin_volumes_Å3": {"Ca": 12.3, "Ru": 16.4, "Ir": 19.0, "P": 15.9}}, "ground_state": {"method": "r²SCAN", "program": "our DFT code", "energy_above_hull_meV_per_atom": 53, "magnetic_order": "none"}, "run_times": {"this_property": ["Our DFT code, r²SCAN single point with Bader charges (5 atoms, 1,125 k-points): 23 s on 4 vCPUs (Intel Xeon)."]}}